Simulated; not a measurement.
{"property": "XPS core-level shifts at a defect", "host": "monoclinic ZrO₂", "formula": "ZrO2", "space_group": "P2_1/c", "defect": "Mg on a site of Zr", "symbol": "Mg_Zr(0)", "charge": 0, "series": ["Core-level shifts of Mg in monoclinic ZrO₂", "Core-level shifts of the host's atoms around a guest on a site of Zr in monoclinic ZrO₂"], "method": "Every value is calculated by DFT, and not measured, in the plane-wave PAW program VASP 6.6.1. The cell has 144 sites, on a lattice from r²SCAN in our DFT code, with one mean-value k-point, a cutoff of 410 eV and the PAW files Mg_GW, O and Zr_sv. The start is the lowest state of this charge in an earlier search of many sites, shapes and spins, in r²SCAN and HSE06. Its relaxation is in the meta-GGA r²SCAN, as a closed shell. That state's bonds, charges and core levels are used to choose at most three atoms, within 5.5 Å of the defect. On that structure, r²SCAN, the screened hybrid HSE06 and the GGA PBEsol give each one's binding energy as the difference of two total energies (ΔSCF), without and with a whole core hole. Its electron leaves the cell, the valence electrons relax, and the atoms and the other core electrons are held. The hole has no spin, and there is no spin–orbit coupling. Such an energy holds a constant of the PAW file, so only its shift is given, from a reference in the same supercell. Our own code aligns each cell with the perfect one by its far atoms' core levels, and takes out the potential of a charged defect's images, as Kumagai and Oba's point charges (Phys. Rev. B 89, 195205) in the crystal's calculated static permittivity. Bader charges are from critic2, with the smooth valence density summed in the whole density's basins, so they can differ from all-electron ones. The warm-ups start from neutral atoms' density, which in a charged cell draws a harmless warning from VASP's mixer (BRMIX).", "definitions": "A positive shift is to a higher binding energy. It's that between two peaks of one sample, with one Fermi level, in the limit of few defects. A defect that moves the Fermi level also moves all the peaks together, which isn't counted. A charged defect's own potential is counted, with no screening by free carriers or by a nearby defect of the other sign. The initial-state part is from the Kohn–Sham core level in the ground state, and the screening part is the rest, which is negative where the electrons screen the hole better than at the reference. The final state is the one that an SCF with a closed shell reached, and there are no satellites, widths or intensities. Few atoms lie beside a dilute defect, so a shift doesn't show that its peak could be seen. A small v is a vacancy.", "lab_check": "This method missed its lab check, whose mark was a mean miss of 25%. On 36 shifts of a host's atom with one or two known bonds changed, r²SCAN's mean miss was 0.63 eV, or 56% of the measured shifts' mean size (59% in HSE06 and 52% in PBEsol). Of the 34 that were measured at 0.3 eV or more, it gave 33 the right sign and 1 almost no shift, but it gave the smaller shift of Si–H in silicon the wrong sign. All are lines of O, C, Si, Ge or As, so no metal's line was checked, and none was measured at a lone defect in a bulk crystal. They are of the same bond at a surface, at an interface or in a film, where its strain, screening and charge differ. Our shift was too large in 13 of the 14 where our defect was charged (mostly O–H), and too small in 15 of the 22 where it was neutral. On 6 shifts between two forms of a guest, mostly in heavily doped or implanted samples, r²SCAN's mean miss was 2.55 eV (89%), with every sign right. Most of that miss is from two shifts in SiO₂ between forms of opposite charge, which it made about 2.5 times too large.", "known_error": "In our tests in r²SCAN, a cell about twice as large moved 35 shifts at 16 charged defects by a mean 0.02 eV (1.5% of their mean size) and at most 0.08, and 12 shifts at 6 neutral ones by a mean 0.04 eV (6%) and at most 0.15, at a deep defect in silicon. A cutoff of 600 eV with harder PAW files for the light elements moved 20 shifts by a mean 0.01 eV (0.7%). Like atoms' core levels in the perfect cells differ by up to 0.04 eV, and mostly by under 0.01, so a shift of under 0.1 eV means little. Searching 61 defects again, with three times the random moves, found a lower state at 7 of their 183 stable charges (4%).", "notes": ["In our test on one pair of gas molecules, the frozen core of this PAW file for Mg made the Mg 2p shift 13% larger than all-electron ΔSCF's in PySCF."], "lines": [{"line": "Mg 2p", "atom": "Mg1", "which": "the defect's own Mg", "neighbours_in_r²SCAN": "7 O at 2.04 to 2.36 Å", "Bader_charge_in_r²SCAN_e": 1.71, "against": "the line of Mg_Zr(-2) in the same crystal", "shift_eV": {"r²SCAN": 0.46, "HSE06": 0.5, "PBEsol": 0.43}, "agreement_between_methods": "The three methods agree on the sign. They span 0.07 eV, or 15% of their mean size.", "parts_in_r²SCAN_eV": {"initial_state": 0.46, "screening": 0.0}, "alignment_and_images_included_in_r²SCAN_eV": 0.32, "reference_sites_in_r²SCAN": [{"neighbours": "7 O at 2.02 to 2.52 Å", "Bader_charge_e": 1.71}]}, {"line": "O 1s", "atom": "O3", "which": "the O whose bonds the defect changes most, or one of several such, which is on or near a site of its own, 2.1 Å from the nearest part of the defect", "neighbours_in_r²SCAN": "1 O at 1.49 Å, 1 Mg at 2.06 Å and 1 Zr at 2.22 Å", "Bader_charge_in_r²SCAN_e": -0.75, "against": "the line of O on the same kind of site in the perfect crystal", "shift_eV": {"r²SCAN": 2.18, "HSE06": 2.3, "PBEsol": 2.03}, "shift_from_the_mean_line_of_all_its_sites_eV": {"r²SCAN": 1.96, "HSE06": 2.05, "PBEsol": 1.8}, "agreement_between_methods": "The three methods agree on the sign. They span 0.27 eV, or 12% of their mean size.", "parts_in_r²SCAN_eV": {"initial_state": 1.89, "screening": 0.29}, "alignment_and_images_included_in_r²SCAN_eV": -0.1, "reference_sites_in_r²SCAN": [{"share": 0.5, "neighbours": "4 Zr at 2.15 to 2.27 Å", "Bader_charge_e": -1.36, "shift_from_the_mean_eV": 0.22}, {"is_this_atom's": true, "share": 0.5, "neighbours": "3 Zr at 2.05 to 2.16 Å", "Bader_charge_e": -1.3, "shift_from_the_mean_eV": -0.22}]}, {"line": "Zr 3d", "atom": "Zr17", "which": "the Zr whose bonds the defect changes most, or one of several such, which is on or near a site of its own, 3.7 Å from the nearest part of the defect", "neighbours_in_r²SCAN": "6 O at 2.06 to 2.23 Å", "Bader_charge_in_r²SCAN_e": 2.63, "against": "the line of Zr in the perfect crystal", "shift_eV": {"r²SCAN": 0.02, "HSE06": 0.05, "PBEsol": 0.03}, "agreement_between_methods": "The three methods agree that it's within 0.1 eV of zero. They span 0.03 eV.", "parts_in_r²SCAN_eV": {"initial_state": 0.02, "screening": 0.0}, "alignment_and_images_included_in_r²SCAN_eV": -0.1, "reference_sites_in_r²SCAN": [{"neighbours": "7 O at 2.05 to 2.27 Å", "Bader_charge_e": 2.66}]}], "structure_in_r²SCAN": {"shape": "One Mg lies on a 7-fold site of Zr, with 7 O at 2.04 to 2.36 Å. Of the host's other atoms, these have drawn together: O–O from 2.80 to 1.49 Å. Of the host's other atoms, these have drawn apart: O–Zr from 2.16 to 3.01 Å.", "largest_force_eV_per_Å": 0.03, "triplet_above_the_closed_shell_at_this_structure_and_k_point_eV": 3.11, "nearest_and_most_shifted_atoms": {"columns": "atom, x, y and z (Å from the defect's middle), Bader charge (e), and initial-state shift (eV; Mg 2p, O 1s and Zr 3d) from its own site in the perfect crystal, or for one of the defect's own atoms from its reference", "rows": ["Mg1 0.000 0.000 0.000 +1.71 +0.46", "O2 0.634 1.294 1.440 -1.38 -0.43", "O3 -1.200 -1.668 -0.066 -0.75 +1.89", "O4 -1.787 0.951 -0.363 -1.32 -0.42", "O5 1.055 1.351 -1.235 -1.38 -0.27", "O6 1.475 -1.350 -1.048 -1.38 -0.37", "O7 -1.140 -1.294 -1.510 -0.77 +2.25", "O8 0.980 -1.328 1.680 -1.36 -0.18", "Zr9 2.158 2.363 0.422 +2.66 -0.14", "Zr10 -2.607 0.251 -2.136 +2.64 +0.07", "Zr11 2.583 0.192 -2.192 +2.67 -0.07", "Zr12 1.715 0.205 3.022 +2.66 -0.03", "Zr13 2.101 -2.786 0.408 +2.67 +0.07", "O14 3.390 0.903 -0.327 -1.30 -0.07", "Zr15 0.406 -2.447 -2.589 +2.66 +0.16", "O16 -1.293 1.577 -2.969 -1.31 +0.05", "Zr17 -0.412 -2.450 2.727 +2.63 +0.02", "Zr18 -2.958 2.364 0.425 +2.64 -0.20", "O19 -0.508 -1.555 -4.298 -1.31 +0.19"]}, "references": {"Mg_Zr(-2)": "One Mg lies on a 7-fold site of Zr, with 7 O at 2.02 to 2.52 Å."}, "primitive_cell_Å": ["5.1534 0.0000 -0.0098", "0.0000 5.2249 0.0000", "-0.8617 0.0000 5.2606"], "supercell_matrix": [[-1, -2, -1], [1, -2, 1], [-2, 1, 1]], "nearest_image_Å": 12.5}, "run_times": ["r²SCAN relaxation in VASP, with core levels and a triplet's single point, 2 runs (144 atoms): 619 to 840 s each on 16 vCPUs (AMD EPYC).", "r²SCAN relaxation of the perfect cell in VASP, with core levels and Bader charges (144 atoms): 405 s on 16 vCPUs (AMD EPYC).", "r²SCAN single point in VASP, and its Bader charges in critic2, 3 runs (144 atoms): 195 to 312 s each on 16 vCPUs (AMD EPYC, Intel Xeon).", "r²SCAN single points without a core hole and with each, in VASP, from a semilocal warm-up, 4 runs (144 atoms): 358 to 2,367 s each on 16 vCPUs (AMD EPYC).", "HSE06 single point without a core hole, in VASP, from a semilocal warm-up, 3 runs (144 atoms): 838 to 1,649 s each on 16 vCPUs (AMD EPYC).", "HSE06 single point with a core hole, in VASP, from a semilocal warm-up, 7 runs (144 atoms): 714 to 1,491 s each on 16 vCPUs (AMD EPYC, Intel Xeon).", "PBEsol single points without a core hole and with each, in VASP, from a semilocal warm-up, 4 runs (144 atoms): 213 to 1,108 s each on 16 vCPUs (AMD EPYC, Intel Xeon).", "PBEsol single point without a core hole, in VASP, from a semilocal warm-up (144 atoms): 140 s on 16 vCPUs (AMD EPYC)."]}